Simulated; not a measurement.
{"formula": "Cs9Fe2O8", "space_group": "C2/c", "property": "electric field gradients and quadrupole couplings", "method": {"name": "r²SCAN+U (U = 2.5 eV on Fe)", "program": "dft", "known_error": "In our tests on 74 crystals, none a known magnet or with a U, 83 quadrupole couplings lay typically 10% from the measured ones, but small ones can be far off, and in four salts with nearly degenerate d orbitals Fe's Mössbauer splittings were mostly 1.6 to 3 times too large."}, "notes": ["The gradients are for atoms at rest. Vzz is the tensor's principal value of largest size. A coupling is the size of eQVzz/h, for the isotope's tabulated quadrupole moment Q (Stone, IAEA, INDC(NDS)-0833, 2021). A site's number counts its element's sites in the structure's order.", "The gradients are those of the magnetic state, whose order, uneven filling of the orbitals or slight distortion can give a site a gradient or an asymmetry that the structure's symmetry forbids. Where it makes a site's atoms differ, the largest is given. An NQR line leaves out the hyperfine field of that order, which would split it.", "The remaining notes are on the crystal's structure and ground state.", "r²SCAN+U can choose the wrong magnetic order, or give one to a crystal that really has none."], "caution": "Some of these results are doubtful; see the notes after them.", "structure": {"cell": {"a": 23.58, "b": 6.965, "c": 11.812, "beta": 91.46}, "sites": [["Cs", "4e", 0, 0.1828, 0.25], ["Cs", "8f", 0.0578, 0.3643, 0.8882], ["Cs", "8f", 0.0996, 0.1472, 0.5524], ["Cs", "8f", 0.1991, 0.0234, 0.7979], ["Cs", "8f", 0.2122, 0.5009, 0.444], ["Fe", "8f", 0.1309, 0.3905, 0.1792], ["O", "8f", 0.0591, 0.4732, 0.1293], ["O", "8f", 0.1178, 0.2831, 0.3221], ["O", "8f", 0.1679, 0.2091, 0.0912], ["O", "8f", 0.176, 0.389, 0.6821]], "relaxed_in": "r²SCAN+U (U = 2.5 eV on Fe)", "starting_structure": "a calculated one from the Open Quantum Materials Database"}, "values": {"sites": {"Cs1": {"Vzz_1e21_V_per_m2": -19.8, "asymmetry": 0.11, "isotope": "133Cs", "quadrupole_coupling_size_MHz": 1.64, "highest_NQR_line_MHz": 0.352}, "Cs2": {"Vzz_1e21_V_per_m2": 11.3, "asymmetry": 0.83, "isotope": "133Cs", "quadrupole_coupling_size_MHz": 0.941, "highest_NQR_line_MHz": 0.187}, "Cs3": {"Vzz_1e21_V_per_m2": -15.8, "asymmetry": 0.93, "isotope": "133Cs", "quadrupole_coupling_size_MHz": 1.31, "highest_NQR_line_MHz": 0.254}, "Cs4": {"Vzz_1e21_V_per_m2": -9.89, "asymmetry": 0.77, "isotope": "133Cs", "quadrupole_coupling_size_MHz": 0.82, "highest_NQR_line_MHz": 0.165}, "Cs5": {"Vzz_1e21_V_per_m2": 13.4, "asymmetry": 0.51, "isotope": "133Cs", "quadrupole_coupling_size_MHz": 1.11, "highest_NQR_line_MHz": 0.232}, "Fe": {"Vzz_1e21_V_per_m2": 1.9, "asymmetry": 0.79}, "O1": {"Vzz_1e21_V_per_m2": 4.83, "asymmetry": 0.47, "Vzz_axis": "at 16° to its shortest bond (to Fe)", "isotope": "17O", "quadrupole_coupling_size_MHz": 2.99, "highest_NQR_line_MHz": 0.862}, "O2": {"Vzz_1e21_V_per_m2": 4.19, "asymmetry": 0.49, "Vzz_axis": "at 16° to its shortest bond (to Fe)", "isotope": "17O", "quadrupole_coupling_size_MHz": 2.59, "highest_NQR_line_MHz": 0.747}, "O3": {"Vzz_1e21_V_per_m2": 4.48, "asymmetry": 0.79, "Vzz_axis": "at 25° to its shortest bond (to Fe)", "isotope": "17O", "quadrupole_coupling_size_MHz": 2.78, "highest_NQR_line_MHz": 0.76}, "O4": {"Vzz_1e21_V_per_m2": 4.75, "asymmetry": 0.52, "Vzz_axis": "at 13° to its shortest bond (to Fe)", "isotope": "17O", "quadrupole_coupling_size_MHz": 2.94, "highest_NQR_line_MHz": 0.842}}}, "ground_state": {"method": "r²SCAN+U", "program": "dft", "energy_above_hull_meV_per_atom": 8, "magnetic_order": "ferromagnetic", "kind_of_order_is_decided_in_this_method": false}, "notes_on_the_results": {"notes": ["By Löwdin's projections, O1's p orbital along the axis of Vzz holds 1.58 electrons, and the two across it 1.69 each on average; O3's p orbital along the axis of Vzz holds 1.59 electrons, and the two across it 1.69 each on average; O4's p orbital along the axis of Vzz holds 1.58 electrons, and the two across it 1.69 each on average. These counts move charge from anions to cations, so they compare only between sites with like neighbours, and to about 0.03 electron. In our tests an imbalance of under 0.2 electron followed the gradient poorly.", "At Cs1, Cs2, Cs3, Cs4, Cs5 and Fe, a coarser mesh of k-points may change the gradient by up to a quarter, or by 0.04 × 10²¹ V/m² where it is small.", "Where the asymmetry is near 1, Vzz's sign and axis say little.", "The remaining notes are on the crystal's structure and ground state.", "The magnetic order is undecided, since the lowest states are too close to rank with confidence.", "The electrons with a U may settle in several states, and this is the lowest that a search found in this cell.", "The ground state's Fermi level lies less than 0.1 eV below a gap of about 1.6 eV, with 2 holes between them for every 38 atoms.", "The crystal comes out as a metal with its U, which suits insulators: a U favours moments, and an order of charges or orbitals that would open a gap can be missed."]}, "run_times": {"this_property": ["r²SCAN+U single point with electric field gradients, 2 runs (38 atoms, spin-polarised): 2.2 min (60 k-points) and 5.2 min (128 k-points) on 16 vCPUs (AMD EPYC).", "r²SCAN+U single point (38 atoms, 120 k-points, spin-polarised): 8.4 min on 16 vCPUs (AMD EPYC).", "Together these used 4.2 vCPU-hours."]}}